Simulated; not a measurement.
{"formula": "Mg3Ru2Ga3", "space_group": "P-62m", "property": "optical response and colour of a metal", "method": {"name": "r²SCAN", "program": "dft", "known_error": "In our tests on 21 metals, its reflectance near 633 nm missed the measured one by 4 percentage points in the median, but by 19 to 28 in copper, TiN and AuAl₂, and in an earlier test by 38 in VN."}, "notes": ["The spectrum is that of independent particles, without local fields or spin–orbit coupling. The free electrons' damping isn't calculated, but taken as 0.1 eV. The transitions between bands are smeared by 0.1 eV, and their lifetimes, which would smooth peaks and dips, are left out.", "A reflectance is a flat surface's at normal incidence, and the colour is that of its mirror reflection in daylight. They and ε are means over polarisations. The film is free-standing and has that mean ε, and the sunlight is AM1.5G. The sphere is far smaller than the wavelength, and a value for a range is a mean over photon energy. The dip is the lowest clear local minimum from 390 to 750 nm, and its place is only rough.", "The lowest plasmon is taken as the first energy at which ε₁ rises through zero with an ε₂ under 2, or under 5 if that zero is sharp. The strongest peak of energy loss can lie far higher. Over 8 eV ε₁ often grazes zero, so the plasmon can be many eV wide, and another zero could have counted. Its energy hasn't been tested against measurement."], "structure": {"cell": {"a": 7.074, "c": 3.013}, "sites": [["Mg", "3f", 0.2432, 0, 0], ["Ru", "2c", "1/3", "2/3", 0], ["Ga", "3g", 0.5835, 0, 0.5]], "relaxed_in": "r²SCAN", "starting_structure": "a calculated one from the Alexandria database"}, "values": {"unscreened_plasma_energy_of_free_electrons_eV": 4.16, "least_unscreened_plasma_energy_over_polarisations_eV": 4.06, "polarisation_of_plasmon_and_onset": "none, as they are those of the mean ε", "lowest_plasmon_eV": 15.16, "interband_onset_eV": null, "reflectance_percent": {"450 nm": 44, "550 nm": 47, "633 nm": 53, "650 nm": 54}, "permittivity_at_633_nm": {"ε1": -2.0, "ε2": 16}, "dip_in_reflectance": {"wavelength_nm": 400, "reflectance_percent": 41}, "interband_ε2": {"0.5 eV": 60, "0.75 eV": 44, "1 eV": 40, "1.25 eV": 25, "1.5 eV": 22, "2 eV": 16, "3 eV": 11, "5 eV": 11}, "plasmonic_quality_−ε1/ε2_at_633_nm": 0.12, "colour_CIELAB": {"L*": 76, "a*": 2, "b*": 6, "C*": 6}, "sunlight_absorbed_by_an_opaque_piece_percent": 42, "daylight_through_a_10_nm_film_percent": 31, "width_of_hyperbolic_range_eV": 0.0, "absorption_of_a_small_sphere_in_water_um2_per_um3": {"400 to 700 nm": 18, "700 to 1350 nm": 5.7}, "mean_interband_ε2_from_800_to_2500_nm": 37}, "ground_state": {"method": "r²SCAN", "program": "dft", "energy_above_hull_meV_per_atom": 99, "magnetic_order": "none"}, "notes_on_the_results": {"notes": ["The free electrons' plasma energy is 4.16 eV (4.1 across c and 4.4 along c). The mean ε₁ first rises through zero at 2.28 eV, but with an ε₂ of 13 that is too damped to count as a plasmon. The lowest zero that is sharp, or has little loss, is the plasmon at 15.16 eV.", "Up to 8 eV, the mean ε₂ of the transitions between bands has a local peak of 14 at 4.3 eV. It is already over 1 at 0.3 eV, the lowest energy that is looked at, so no onset is given. A clear window, in which it stays under 1 just above the plasmon, is looked for only where the plasmon lies under 5 eV.", "The absorption of a small sphere of it in water has no strong, clear peak between 0.5 and 5 eV, but rises to 47 μm² per μm³ by 5 eV. The sphere's plasmon needs ε₁ near −3.5 and a small ε₂.", "From 2.39 eV to 2.71 eV, ε₁ is negative for one polarisation and positive for another, and that is the widest of several such stretches. But to count as hyperbolic it has to be larger in size than ε₂ in both, and no such range is 0.05 eV wide. Within that stretch it comes nearest at 2.52 eV, where ε is −1.1 + 14i across c and 1.0 + 12i along c."]}, "run_times": {"this_property": ["r²SCAN single point with independent-particle optics (8 atoms, 504 k-points, 103 bands, k·p interpolation between the k-points): 95 s on 4 vCPUs (AMD EPYC)."]}}